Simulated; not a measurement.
{"formula": "C2H10Ga2Ge4N2O12", "space_group": "P-1", "property": "electric field gradients and quadrupole couplings", "method": {"name": "r²SCAN+rVV10", "program": "dft", "known_error": "In our tests on 74 crystals, 83 quadrupole couplings of various elements lay typically 10% from the measured ones, and within 25% four times in five, though small ones can be far off."}, "notes": ["The gradients are for atoms at rest. Vzz is the tensor's principal value of largest size. A coupling is the size of eQVzz/h, for the isotope's tabulated quadrupole moment Q (Stone, IAEA, INDC(NDS)-0833, 2021). A site's number counts its element's sites in the structure's order.", "Our tests had no ²H, and no ¹⁴N in a molecule. Where water or a CH₃, NH₃ or NH₄ group turns, a measured coupling is an average, and can be far smaller.", "The remaining notes are on the crystal's structure and ground state.", "The gap in r²SCAN+rVV10 is typically 20 to 30% too narrow, by our tests."], "values": {"sites": {"N": {"Vzz_1e21_V_per_m2": 2.47, "asymmetry": 0.69, "isotope": "14N", "quadrupole_coupling_size_MHz": 1.22, "highest_NQR_line_MHz": 1.13}, "H1": {"Vzz_1e21_V_per_m2": 2.46, "asymmetry": 0.04, "isotope": "2H", "quadrupole_coupling_size_MHz": 0.17, "highest_NQR_line_MHz": 0.129}, "H2": {"Vzz_1e21_V_per_m2": 3.17, "asymmetry": 0.07, "isotope": "2H", "quadrupole_coupling_size_MHz": 0.219, "highest_NQR_line_MHz": 0.168}, "H3": {"Vzz_1e21_V_per_m2": 2.66, "asymmetry": 0.07, "isotope": "2H", "quadrupole_coupling_size_MHz": 0.184, "highest_NQR_line_MHz": 0.141}, "H4": {"Vzz_1e21_V_per_m2": 2.59, "asymmetry": 0.06, "isotope": "2H", "quadrupole_coupling_size_MHz": 0.179, "highest_NQR_line_MHz": 0.137}, "H5": {"Vzz_1e21_V_per_m2": 2.2, "asymmetry": 0.08, "isotope": "2H", "quadrupole_coupling_size_MHz": 0.152, "highest_NQR_line_MHz": 0.117}, "Ga": {"Vzz_1e21_V_per_m2": -3.26, "asymmetry": 0.42, "Vzz_axis": "at 12° to its shortest bond (to O)", "isotope": "69Ga", "quadrupole_coupling_size_MHz": 13.5, "highest_NQR_line_MHz": 6.94}, "Ge1": {"Vzz_1e21_V_per_m2": 6.02, "asymmetry": 0.44, "isotope": "73Ge", "quadrupole_coupling_size_MHz": 28.5, "highest_NQR_line_MHz": 4.68}, "Ge2": {"Vzz_1e21_V_per_m2": 2.25, "asymmetry": 0.44, "isotope": "73Ge", "quadrupole_coupling_size_MHz": 10.6, "highest_NQR_line_MHz": 1.75}, "C": {"Vzz_1e21_V_per_m2": 3.63, "asymmetry": 0.42}, "O1": {"Vzz_1e21_V_per_m2": 10.8, "asymmetry": 0.63, "isotope": "17O", "quadrupole_coupling_size_MHz": 6.71, "highest_NQR_line_MHz": 1.89}, "O2": {"Vzz_1e21_V_per_m2": 9.49, "asymmetry": 0.68, "isotope": "17O", "quadrupole_coupling_size_MHz": 5.87, "highest_NQR_line_MHz": 1.64}, "O3": {"Vzz_1e21_V_per_m2": 10.9, "asymmetry": 0.42, "isotope": "17O", "quadrupole_coupling_size_MHz": 6.72, "highest_NQR_line_MHz": 1.95}, "O4": {"Vzz_1e21_V_per_m2": 11.9, "asymmetry": 0.49, "isotope": "17O", "quadrupole_coupling_size_MHz": 7.38, "highest_NQR_line_MHz": 2.12}, "O5": {"Vzz_1e21_V_per_m2": 10.1, "asymmetry": 0.65, "isotope": "17O", "quadrupole_coupling_size_MHz": 6.28, "highest_NQR_line_MHz": 1.76}, "O6": {"Vzz_1e21_V_per_m2": 10.5, "asymmetry": 0.6, "isotope": "17O", "quadrupole_coupling_size_MHz": 6.5, "highest_NQR_line_MHz": 1.84}}}, "structure": {"cell": {"a": 7.129, "b": 7.523, "c": 7.448, "alpha": 114.32, "beta": 99.63, "gamma": 108.61}, "sites": [["N", "2i", 0.122, 0.034, 0.261], ["H", "2i", 0.0212, 0.0855, 0.332], ["H", "2i", 0.0686, 0.8733, 0.2157], ["H", "2i", 0.1674, 0.2352, 0.1291], ["H", "2i", 0.2188, 0.0057, 0.0057], ["H", "2i", 0.2758, 0.1198, 0.3693], ["Ga", "2i", 0.418, 0.1861, 0.7612], ["Ge", "2i", 0.2149, 0.5302, 0.8151], ["Ge", "2i", 0.2515, 0.6795, 0.469], ["C", "2i", 0.1127, 0.0632, 0.0759], ["O", "2i", 0.0532, 0.5237, 0.2184], ["O", "2i", 0.2124, 0.9031, 0.6218], ["O", "2i", 0.2574, 0.3288, 0.846], ["O", "2i", 0.2433, 0.5102, 0.577], ["O", "2i", 0.3742, 0.7823, 0.0332], ["O", "2i", 0.4939, 0.76, 0.4368]], "relaxed_in": "r²SCAN+rVV10", "starting_structure": "a calculated one from the Materials Project"}, "ground_state": {"method": "r²SCAN+rVV10", "program": "dft", "energy_above_hull_meV_per_atom": 56, "magnetic_order": "none"}, "notes_on_the_results": {"notes": ["By Löwdin's projections, Ga's p orbital along the axis of Vzz holds 0.42 electrons, and the two across it 0.41 each on average. These counts move charge from anions to cations, so they compare only between sites with like neighbours, and to about 0.03 electron. In our tests an imbalance of under 0.2 electron followed the gradient poorly."]}, "run_times": {"this_property": ["r²SCAN+rVV10 single point with electric field gradients (32 atoms, 150 k-points): 20 s on 16 vCPUs (AMD EPYC).", "r²SCAN+rVV10 single point (32 atoms, 150 k-points): 29 s on 16 vCPUs (AMD EPYC).", "Together these used 13 vCPU-minutes."]}}